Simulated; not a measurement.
{"title": "On amorphous HfO₂ with 6.7 F per nm², one Hf atom takes 2 PMe₃", "sort": "ligand addition", "process": "A model of a step in thermal atomic layer etching. Materials and reagents are varied systematically, so this pair needn't be a known or workable etch.", "surface": "amorphous HfO₂ with 6.7 F per nm². The reacting atom is one of the top Hf atoms, chosen for its bonds to F. As prepared it has 5 F and 1 O as neighbours, of which 1 F is terminal. But the starting surface here is a rebuilt form that a search found, 0.21 eV below the prepared one in r²SCAN+rVV10, in which the Hf atom has 5 F and 1 O as neighbours. An O and an F beside that atom have traded sites.", "notation": "Each energy is that of its equation's right side less the left, so it's negative where energy is released. What isn't in square brackets is a gas. PMe₃ is trimethylphosphine.", "series": [{"series": "On fluorides and fluorinated surfaces, a metal atom takes 2 PMe₃", "what_changes": "the surface", "here": "amorphous HfO₂ with 6.7 F per nm²"}, {"series": "On surfaces of HfO₂ that end in a halide, a metal atom takes 2 PMe₃", "what_changes": "the face or the site", "here": "amorphous HfO₂ with 6.7 F per nm²"}, {"series": "On amorphous HfO₂ with 6.7 F per nm², one Hf atom takes 2 of a neutral base", "what_changes": "the ligand", "here": "PMe₃"}, {"series": "On amorphous HfO₂ with 6.7 F per nm², one Hf atom takes one PMe₃ after another", "what_changes": "their number", "here": 2}], "method": {"slab": "The slab was cut from a glass that the learned potential PET-MAD-S 1.6 quenched from the melt, and that r²SCAN+rVV10 relaxed to zero stress. Its lower part is held, and carries three split water molecules. That potential placed the water, and annealed the slab, and r²SCAN+rVV10 then chose among several forms. The top's F atoms took the places of the hydroxyls from four split water molecules. For this record DFT relaxed all but the 49 held atoms of the slab's 97 (Hf₂₈H₆O₅₅F₈), in a periodic cell of 11.05 by 10.82 Å at 92° (1.19 nm²) that is 32.5 Å high.", "dft": "Plane-wave PAW DFT in our DFT code, with a cutoff of 570 eV (around which the plane waves fade out), the Γ point alone, Gaussian smearing of 0.02 eV and a dipole correction. Each gas is one molecule in a box, at the same cutoff. Structures were converged on r²SCAN+rVV10's own forces, to 0.03 eV/Å unless a doubt says otherwise, by our optimiser, in which a learned potential only chooses the next point. Each energy is then a single point with a search for lower electronic states, magnetic ones included. The values in HSE06-D3(BJ), rev-vdW-DF2, RPBE and ωB97M-V are such single points on r²SCAN+rVV10's structures, and not those methods' own minima or saddles. RPBE has no dispersion term, so can put a state that dispersion binds, as it does a large adsorbed molecule, far too high.", "search": "Each changed surface was searched with the potential PET-MAD-S 1.6, learned from r²SCAN without spin, with D3(BJ) added, in 240 to 528 relaxations from random starts, short hot dynamics, ligands placed anew and hops of anions. Only forms in which every ligand is whole and bonded to the reacting atom, and no other metal atom has moved by over 1.6 Å, were counted. Those counts include a deeper search, from new starts and with more moves of anions, for the surface with 2 PMe₃ on its Hf atom and the surface without its Hf atom and 4 F. The vacancy was also searched without the limit on moves, which gained 0.1 eV at most. More starts were then made from these states' forms and their relatives' (with other ligands, or more or fewer, on this slab or a like one), and most were first relaxed and ranked with a second learned potential. Such a start led DFT to the given form of [the starting surface] and [the surface with 2 PMe₃ on its Hf atom]. This record's counts and times leave out that ranking, and the starts that weren't kept. Molecules' shapes and spins were searched with the learned potential OrbMol-v2. DFT relaxed the lowest one or few of each, and its own lowest is given. A lower form may exist."}, "known_errors": ["This sort of step hasn't been checked against measurements on surfaces.", "A search with twice the effort and another seed led DFT to a form of one of the changed surfaces over 0.1 eV lower in 11 of 46 repeated cases (by up to 1.33 eV). Those repeats were made without any deeper search. On halides, slabs with 1.5 to 2.1 times the atoms changed 12 cases' energies by 0.076 eV on average (2.1% of their mean size), and by at most 0.22. VASP, on the same structures and where it found the same total moments, changed 26 cases' energies by 0.035 eV on average (1.3% of their mean size), and by at most 0.18. A finer k-mesh changed 24 cases' energies by 0.007 eV on average (0.2% of their mean size), and by at most 0.08.", "With two or more ligands on the atom, one search alone can miss a far lower form. ", "Molecules and crystals passed our check of the changes between like cases, against measured or tabulated enthalpies, which include the vibrations that these energies lack. r²SCAN+rVV10's mean errors, with their shares of the enthalpies' mean size, were 0.17 eV (5%) for 19 sublimations of halides, 0.10 eV (9%) for 13 gaseous dimers and adducts, 0.31 eV (33%) for 9 gas reactions that each exchange two to four F for Cl (half of it from InF₃ alone) and 0.33 eV (35%) for 4 reactions that form gaseous acetylacetonates. In the first two groups its values mostly lie above the enthalpies. On r²SCAN+rVV10's structures the four shares were 4, 8, 50 and 52% in HSE06-D3(BJ); 11, 10, 39 and 46% in rev-vdW-DF2; 43, 42, 41 and 53% in RPBE; 4, 5, 35 and 24% in ωB97M-V.", "Energies are electronic ones, extrapolated to no smearing, with no zero-point, thermal or entropy terms and no spin–orbit coupling. They hold for this slab and coverage, and the slab's size wasn't varied for this case.", "These are differences between minima. No barrier was calculated, nor any decomposition of the ligands, and each gas is the one written molecule, though some would condense or form larger ones."], "doubts": ["This is one patch of 1.2 nm² of one glass, whose sites differ from each other and from other patches'."], "values": [{"quantity": "energy to take up the last ligand", "definition": "[the surface with 1 PMe₃ on its Hf atom] + PMe₃ → [the surface with 2 PMe₃ on its Hf atom]", "eV": {"r²SCAN+rVV10": -0.67, "HSE06-D3(BJ)": -0.92, "rev-vdW-DF2": -0.74, "RPBE": -0.42, "ωB97M-V": -0.6}, "agreement": "The 4 methods with dispersion agree on the sign, and span 0.32 eV, or 48% of r²SCAN+rVV10's value. RPBE, without dispersion, has the same sign as r²SCAN+rVV10."}, {"quantity": "energy for the atom to leave with its ligands", "definition": "[the surface with 2 PMe₃ on its Hf atom] → [the surface without its Hf atom and 4 F] + HfF₄(PMe₃)₂", "eV": {"r²SCAN+rVV10": 4.59, "HSE06-D3(BJ)": 4.57, "rev-vdW-DF2": 3.71, "RPBE": 1.21, "ωB97M-V": 4.77}, "agreement": "The 4 methods with dispersion agree on the sign, and span 1.06 eV, or 23% of r²SCAN+rVV10's value. RPBE, without dispersion, has the same sign as r²SCAN+rVV10."}, {"quantity": "energy for the atom to leave as its plain halide", "definition": "[the starting surface] → [the surface without its Hf atom and 4 F] + HfF₄", "eV": {"r²SCAN+rVV10": 4.53, "HSE06-D3(BJ)": 4.27, "rev-vdW-DF2": 3.63, "RPBE": 1.97, "ωB97M-V": 4.66}, "agreement": "The 4 methods with dispersion agree on the sign, and span 1.03 eV, or 23% of r²SCAN+rVV10's value. RPBE, without dispersion, has the same sign as r²SCAN+rVV10."}, {"quantity": "energy of the whole removal from this site", "definition": "[the starting surface] + 2 PMe₃ → [the surface without its Hf atom and 4 F] + HfF₄(PMe₃)₂", "eV": {"r²SCAN+rVV10": 2.75, "HSE06-D3(BJ)": 2.53, "rev-vdW-DF2": 2.13, "RPBE": 1.21, "ωB97M-V": 2.97}, "agreement": "The 4 methods with dispersion agree on the sign, and span 0.84 eV, or 31% of r²SCAN+rVV10's value. RPBE, without dispersion, has the same sign as r²SCAN+rVV10."}], "notes": ["In the search for the surface with 1 PMe₃ on its Hf atom, the learned potential met a form 0.40 eV below its own lowest, in which a ligand was no longer bonded to the reacting atom, and which DFT didn't calculate. That form was passed over, so the state may be metastable.", "With 1 PMe₃, 1 of the surface's own O has changed site. That state's energy includes this, on which the methods can differ much.", "In the search for the surface with 2 PMe₃ on its Hf atom, the learned potential met a form 0.47 eV below the given one, in which a ligand was no longer bonded to the reacting atom, and which DFT didn't calculate. That form was passed over, so the state may be metastable.", "Around the vacancy, 1 of the surface's own O has changed site. That state's energy includes this, on which the methods can differ much."], "states": {"about": "All of these are r²SCAN+rVV10's, unless a key names another method. An atom's number is its place in the cell, and a bonded neighbour is any atom within about 1.3 times the sum of the covalent radii. A slab's gap and edges are those of the whole thin slab at its k-points, surface states and underside included, so they aren't the material's own. Where a molecule has no bound empty level, its LUMO is a state of its box. The dipole is the whole cell's, and is positive where its positive end is on top. Numbers differ from state to state. Positions are those of the reacting atom, its ligands and their bonded neighbours, or of the atoms around a vacancy, with the vacuum along +z.", "each": [{"state": "the starting surface", "formula": "Hf₂₈H₆O₅₅F₈", "other_starts_relaxed_by_dft_lie_higher_by_eV": [0.21], "bonded_neighbours_Å": {"Hf55": "F97 1.88, F72 2.07, F94 2.12, F96 2.16, F95 2.20, O81 1.94"}, "bonds_that_tie_it_to_the_surface_Å": {"Hf55": [1.94, 2.07, 2.12, 2.16, 2.2]}, "bader_charges_e": {"Hf55": 2.83}, "gap_eV": {"r²SCAN+rVV10": 4.42, "HSE06-D3(BJ)": 5.53}, "band_edges_from_the_vacuum_eV": {"r²SCAN+rVV10": {"highest_filled": -7.47, "lowest_empty": -3.05}, "HSE06-D3(BJ)": {"highest_filled": -8.19, "lowest_empty": -2.66}}, "dipole_e_Å": -0.63, "positions_Å": "Hf55 4.42 5.08 17.03; F72 5.22 3.18 17.17; O81 6.02 6.02 16.47; F94 3.00 6.65 17.15; F95 2.74 3.65 16.98; F96 3.51 5.46 15.11; F97 4.49 5.29 18.90"}, {"state": "the surface with 1 PMe₃ on its Hf atom", "formula": "Hf₂₈PC₃H₁₅O₅₅F₈", "other_starts_relaxed_by_dft_lie_higher_by_eV": [0.17, 0.17, 0.27], "bonded_neighbours_Å": {"Hf55": "O81 2.01, O51 2.31, F70 2.04, F96 2.10, F95 2.14, F94 2.30, F72 2.30, P98 2.74"}, "bonds_that_tie_it_to_the_surface_Å": {"Hf55": [2.01, 2.04, 2.1, 2.14, 2.3, 2.3, 2.31]}, "ligands'_bonds_to_metal_atoms_Å": ["PMe₃: P98–Hf55 2.74"], "rise_from_its_starting_place_Å": -0.71, "bader_charges_e": {"Hf55": 2.73, "P98": 1.72, "sum over the ligands": 0.23}, "gap_eV": {"r²SCAN+rVV10": 4.26, "HSE06-D3(BJ)": 5.36}, "dipole_e_Å": 0.4}, {"state": "the surface with 2 PMe₃ on its Hf atom", "formula": "Hf₂₈P₂C₆H₂₄O₅₅F₈", "other_starts_relaxed_by_dft_lie_higher_by_eV": [0.44, 0.46, 0.57, 0.63, 0.84, 0.85], "bonded_neighbours_Å": {"Hf55": "F97 1.95, F72 2.08, F96 2.13, F94 2.17, O81 1.98, P111 2.76, P98 2.90"}, "bonds_that_tie_it_to_the_surface_Å": {"Hf55": [1.98, 2.08, 2.13, 2.17]}, "ligands'_bonds_to_metal_atoms_Å": ["PMe₃: P98–Hf55 2.90", "PMe₃: P111–Hf55 2.76"], "rise_from_its_starting_place_Å": 0.36, "bader_charges_e": {"Hf55": 2.7, "P98": 1.65, "P111": 1.69, "sum over the ligands": 0.33}, "gap_eV": {"r²SCAN+rVV10": 4.47, "HSE06-D3(BJ)": 5.58}, "band_edges_from_the_vacuum_eV": {"r²SCAN+rVV10": {"highest_filled": -5.6, "lowest_empty": -1.13}, "HSE06-D3(BJ)": {"highest_filled": -6.32, "lowest_empty": -0.74}}, "dipole_e_Å": 0.64, "positions_Å": "Hf55 4.61 5.50 17.40; F72 5.16 3.57 16.85; O81 6.21 6.36 16.60; F94 2.99 6.93 17.25; F96 3.63 5.45 15.51; F97 3.57 4.77 18.87; P98 6.65 4.28 19.06; C99 6.19 2.52 19.28; C100 8.24 4.18 18.18; C101 7.18 4.69 20.77; H102 6.70 2.10 20.15; H103 6.53 1.95 18.41; H104 5.11 2.44 19.41; H105 8.92 3.48 18.67; H106 8.70 5.17 18.12; H107 8.05 3.81 17.17; H108 7.50 5.73 20.86; H109 6.35 4.52 21.46; H110 8.01 4.04 21.06; P111 5.10 7.55 19.19; C112 6.82 8.15 19.22; C113 4.64 7.23 20.92; C114 4.18 9.07 18.82; H115 7.52 7.33 19.33; H116 6.97 8.89 20.01; H117 7.01 8.63 18.26; H118 5.21 6.40 21.33; H119 4.81 8.12 21.53; H120 3.59 6.96 20.94; H121 4.43 9.42 17.82; H122 3.11 8.89 18.86; H123 4.44 9.86 19.54"}, {"state": "PMe₃", "formula": "PC₃H₉", "bader_charges_e": {"P1": 1.6}}, {"state": "the surface without its Hf atom and 4 F", "formula": "Hf₂₇H₆O₅₅F₄", "other_starts_relaxed_by_dft_lie_higher_by_eV": [0.21, 0.35, 0.42], "bonded_neighbours_Å": {"F92": "Hf82 1.91", "Hf82": "F92 1.91, O81 1.96, O67 1.99, O76 2.11, O54 2.18", "Hf77": "O23 2.00, O51 2.01, O73 2.07, O76 2.15, O53 2.24, O64 2.26", "Hf72": "O23 1.98, O57 1.99, O51 2.07, O65 2.08, F80 2.23, F75 2.34", "Hf70": "F69 1.89, O55 2.01, O78 2.05, O60 2.07, O66 2.11", "Hf24": "O44 2.00, O64 2.01, O25 2.02, O51 2.08, O10 2.11, O79 2.23", "O79": "Hf48 1.99, Hf38 2.20, Hf24 2.23", "Hf38": "O34 1.99, O29 2.05, O10 2.09, O55 2.13, O79 2.20, O83 2.29, O44 2.34"}, "gap_eV": {"r²SCAN+rVV10": 4.35, "HSE06-D3(BJ)": 5.45}, "dipole_e_Å": -0.44, "positions_Å": "Hf24 4.00 3.95 12.77; Hf38 6.21 5.76 11.69; Hf70 7.59 6.55 15.21; Hf72 4.60 1.57 15.97; Hf77 2.01 3.12 15.26; O79 4.14 6.14 12.36; Hf82 1.89 7.03 15.51; F92 3.17 6.84 16.91"}, {"state": "HfF₄(PMe₃)₂", "formula": "HfP₂C₆H₁₈F₄", "bonded_neighbours_Å": {"Hf1": "F4 1.92, F5 1.92, F2 1.96, F3 1.96, P6 2.82, P19 2.82"}, "bader_charges_e": {"Hf1": 2.71, "F2": -0.76, "F3": -0.76, "F4": -0.73, "F5": -0.73, "P6": 1.66, "P19": 1.66}, "homo_lumo_gap_eV": {"r²SCAN+rVV10": 5.17, "HSE06-D3(BJ)": 6.05}, "positions_Å": "Hf1 10.52 8.32 10.66; F2 9.21 6.86 10.71; F3 10.96 10.17 10.22; F4 11.05 8.31 12.51; F5 11.93 7.44 9.70; P6 8.31 9.80 11.62; C7 8.81 10.58 13.19; C8 6.75 8.95 12.04; C9 7.78 11.23 10.62; H10 9.09 9.81 13.90; H11 8.01 11.20 13.60; H12 9.69 11.20 13.01; H13 6.04 9.63 12.51; H14 6.97 8.13 12.72; H15 6.32 8.53 11.14; H16 7.31 10.89 9.70; H17 7.08 11.86 11.17; H18 8.67 11.80 10.35; P19 9.27 8.42 8.13; C20 7.49 8.04 8.07; C21 9.43 9.91 7.09; C22 9.99 7.10 7.10; H23 6.92 8.85 8.52; H24 7.32 7.13 8.65; H25 7.14 7.90 7.04; H26 9.01 9.76 6.09; H27 10.49 10.16 7.00; H28 8.93 10.75 7.57; H29 9.52 7.06 6.11; H30 9.85 6.15 7.61; H31 11.06 7.27 7.00"}, {"state": "HfF₄", "formula": "HfF₄", "bonded_neighbours_Å": {"Hf1": "F5 1.89, F2 1.89, F4 1.89, F3 1.89"}, "bader_charges_e": {"Hf1": 2.78, "F5": -0.69}}]}, "run_times": ["r²SCAN+rVV10 relaxation in our DFT code, with the learned potential PET-MAD choosing the steps, 23 runs (92 to 123 atoms): 44 to 158 s each on 16 vCPUs (AMD EPYC, AMD EPYC 9755, Intel Xeon).", "r²SCAN+rVV10 single point in our DFT code, with a search for lower electronic states, 23 runs (92 to 123 atoms): 86 to 487 s each on 16 vCPUs (AMD EPYC, AMD EPYC 9755, Intel Xeon).", "search for low forms with the learned potential PET-MAD and D3(BJ), 6 runs (92 to 123 atoms): 970 to 3,271 s each on 16 vCPUs (AMD EPYC, Intel Xeon).", "search for low forms with the learned potential PET-MAD and D3(BJ), 2 runs (92 to 97 atoms): 1,340 to 1,864 s each on 32 vCPUs (AMD EPYC, Intel Xeon).", "rev-vdW-DF2 single point in our DFT code, with a search for lower electronic states, 5 runs (92 to 123 atoms): 72 to 135 s each on 16 vCPUs (AMD EPYC, AMD EPYC 9755, Intel Xeon 6975P-C).", "RPBE single point in our DFT code, with a search for lower electronic states, 5 runs (92 to 123 atoms): 41 to 187 s each on 16 vCPUs (AMD EPYC, AMD EPYC 9755, Intel Xeon, Intel Xeon 6975P-C).", "HSE06-D3(BJ) single point in our DFT code, with a search for lower electronic states, 2 runs (97 to 123 atoms): 20 to 24 s each on one H100.", "ωB97M-V single point in our DFT code, with a search for lower electronic states, 2 runs (97 to 123 atoms): 52 to 55 s each on one H100.", "HSE06-D3(BJ) single point in our DFT code, with a search for lower electronic states, 2 runs (92 to 110 atoms): 20 to 21 s each on one H200.", "ωB97M-V single point in our DFT code, with a search for lower electronic states, 2 runs (92 to 110 atoms): 46 to 49 s each on one H200.", "search for a molecule's low forms with the learned potential OrbMol-v2, 3 runs (5 to 31 atoms): 16 to 70 s each on 8 vCPUs (AMD EPYC, Intel Xeon).", "r²SCAN+rVV10 relaxation of a molecule in our DFT code, with the learned potential OrbMol-v2 choosing the steps, 3 runs (5 to 31 atoms): 21 to 67 s each on 16 vCPUs (AMD EPYC).", "r²SCAN+rVV10 single point of a molecule in our DFT code, with a search for lower electronic states, 2 runs (5 to 13 atoms): 38 to 57 s each on 8 vCPUs (AMD EPYC).", "rev-vdW-DF2 single point of a molecule in our DFT code, with a search for lower electronic states, 2 runs (5 to 13 atoms): 22 s each on 8 vCPUs (AMD EPYC).", "RPBE single point of a molecule in our DFT code, with a search for lower electronic states, 2 runs (5 to 13 atoms): 11 to 13 s each on 8 vCPUs (AMD EPYC).", "HSE06-D3(BJ) single point of a molecule in our DFT code, with a search for lower electronic states (13 atoms): 32 s on 8 vCPUs (AMD EPYC).", "ωB97M-V single point of a molecule in our DFT code, with a search for lower electronic states (13 atoms): 83 s on 8 vCPUs (AMD EPYC).", "r²SCAN+rVV10 single point of a molecule in our DFT code, with a search for lower electronic states (31 atoms): 134 s on 16 vCPUs (AMD EPYC).", "rev-vdW-DF2 single point of a molecule in our DFT code, with a search for lower electronic states (31 atoms): 42 s on 16 vCPUs (AMD EPYC).", "RPBE single point of a molecule in our DFT code, with a search for lower electronic states (31 atoms): 41 s on 16 vCPUs (AMD EPYC).", "HSE06-D3(BJ) single point of a molecule in our DFT code, with a search for lower electronic states, 2 runs (5 to 31 atoms): 11 to 16 s each on one H200.", "ωB97M-V single point of a molecule in our DFT code, with a search for lower electronic states (31 atoms): 53 s on one H200.", "ωB97M-V single point of a molecule in our DFT code, with a search for lower electronic states (5 atoms): 17 s on one H100.", "HSE06-D3(BJ) single point in our DFT code, with a search for lower electronic states (92 atoms): 822 s on 16 vCPUs (AMD EPYC 9755).", "ωB97M-V single point in our DFT code, with a search for lower electronic states (92 atoms): 2,588 s on 16 vCPUs (AMD EPYC)."]}